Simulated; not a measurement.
{"formula": "CsLiPuBr6", "space_group": "P-31c", "property": "relaxed structure and formation energy", "method": {"name": "r²SCAN+U (U = 1 eV on Pu)", "program": "dft", "known_error": "On 18 oxides and halides of Np and Pu in our tests, each left out of the fit of its elements' energies, it missed measured formation enthalpies by 0.04 eV per atom on average, but, partly against estimated enthalpies, it put some halides 0.05 to 0.27 too low."}, "notes": ["A learned potential took the relaxation's first steps, and DFT finished it. No distortion of lower symmetry was looked for, except any that an order of spins or orbitals brings, so the crystal may be unstable against one.", "The values with spin–orbit coupling rest on a further run, with no atom moved and the spins started along c. All the others leave it out.", "The hull is built from a list of measured and predicted phases of these elements, in the same method. Most of those were relaxed by a learned potential and then loosely by DFT, which in a few left the potential's cell as it was.", "The energies of the metals with a U, and of O₂, F₂ and Cl₂, each have a shift that is fitted to measured formation enthalpies.", "The density takes Pu's mass number as 244.", "The formation energy is relative to bcc Cs, bcc Li, Pu's fitted energy and solid Br₂.", "Our list of phases has no other structure of this formula, so none was compared.", "The moments on plutonium are the spins alone, without the orbital moment, which opposes the spin and is usually as large or larger. The real moments on plutonium, and their order, may be quite different, or they may vanish.", "Plutonium has no stable isotope, so this crystal is radioactive.", "The formation energy isn't corrected for spin–orbit coupling.", "In our tests on NpO₂ and PuO₂, the gap in r²SCAN+U was 0.9 to 1.4 eV too narrow (against the measured gaps in McCleskey et al., J. Appl. Phys. 113, 013515, 2013).", "r²SCAN+U can choose the wrong magnetic order, or give one to a crystal that really has none."], "caution": "Some of these results are doubtful; see the notes after them.", "structure": {"cell": {"a": 7.049, "c": 16.799}, "sites": [["Cs", "2b", 0, 0, 0], ["Li", "2c", "1/3", "2/3", 0.25], ["Pu", "2d", "2/3", "1/3", 0.25], ["Br", "12i", 0.0012, 0.3655, 0.6531]], "relaxed_in": "r²SCAN+U (U = 1 eV on Pu)", "before_relaxation": {"source": "a calculated one from the Alexandria database", "space_group": "P-31c", "cell": {"a": 7.197, "c": 16.49}, "sites": [["Cs", "2b", 0, 0, 0], ["Li", "2c", "1/3", "2/3", 0.25], ["Pu", "2d", "2/3", "1/3", 0.25], ["Br", "12i", 0.0018, 0.3687, 0.6538]]}}, "values": {"formation_energy_eV_per_atom": -1.749, "energy_above_hull_meV_per_atom": 33, "band_gap_eV": 1.4, "gap_is_direct": false, "least_direct_gap_eV": 1.42, "density_g_per_cm3": 3.97, "volume_Å3_per_atom": 40.16, "magnetic_order": "ferromagnetic", "kind_of_order_is_decided_in_this_method": false, "net_moment_μB_per_formula_unit": 4.0, "band_gap_with_spin_orbit_eV": 1.47, "dimensions_of_bonding": 3, "is_polar": false, "nearest_neighbours_Å": {"Pu–Br": 2.77, "Li–Br": 2.78, "Cs–Br": 3.64}, "neighbours": {"Cs": "6 Br at 3.64 Å [CsBr₆ octahedron, angles 76 to 104°]", "Li": "6 Br at 2.78 Å [LiBr₆ octahedron, angles 85 to 97°]", "Pu": "6 Br at 2.77 Å [PuBr₆ octahedron, angles 86 to 97°]", "Br": "1 Pu at 2.77 Å, 1 Li at 2.78 Å and 1 Cs at 3.64 Å"}, "lowest_mixture_of_other_formulas": [{"formula": "Cs2PuBr6", "space_group": "Fm-3m", "share_of_atoms": 0.5, "formation_energy_eV_per_atom": -1.897, "structure_is_by_analogy": true}, {"formula": "Li2PuBr6", "space_group": "C2/m", "share_of_atoms": 0.5, "formation_energy_eV_per_atom": -1.666, "structure_is_by_analogy": true}], "energy_above_that_mixture_meV_per_atom": 33}, "notes_on_the_results": {"notes": ["Through its 6 Br, Li shares edges with 3 Pu. Through its 6 Br, Pu shares edges with 3 Li. That count leaves out Cs.", "The magnetic order is undecided, since the lowest states are too close to rank with confidence. The spins lie 7.0 Å or more apart and hardly couple, so they would be paramagnetic at all but the lowest temperatures.", "Occupations of the f shells' natural orbitals, out of 1 for each spin, with U = 1 eV on Pu: Pu, majority 0.99 × 4, 0.22 × 2, 0.10 and minority 0.11 × 2, 0.09, 0.03 × 3, 0.00. These 5f orbitals are found without spin–orbit coupling, which would mix them, so the real states are combinations of them.", "The electrons with a U may settle in several states, and this is the lowest that a search found in this cell.", "The band gap is indirect, from a point near k = (0.18, 0.18, 0) to Γ. Both edges of the gap belong to the majority spin. The least direct gap within one spin lies at Γ. Here k is in the reciprocal axes of the conventional cell."]}, "run_times": {"relaxation_and_ground_state": ["The learned potential PET-OMat, first guess at the structure, which DFT may not use (18 atoms): 16 s on 4 vCPUs (Intel Xeon).", "r²SCAN+U single point, 6 runs (18 atoms, spin-polarised): from 18 s (12 k-points, light settings) to 2.4 min (32 k-points) on 4 vCPUs, summing to 8.1 min.", "r²SCAN+U single point, 4 runs (36 atoms, 16 k-points, spin-polarised, light settings): 57 s to 1.9 min each on 16 vCPUs (Intel Xeon), summing to 5.4 min.", "r²SCAN+U search for the lowest filling of the orbitals, 2 runs (18 atoms, 4 k-points, spin-polarised, light settings): 34 to 52 s each on 4 vCPUs.", "r²SCAN+U relaxation, 3 runs (18 atoms, spin-polarised): from 62 s (75 k-points, 2 steps) to 3.3 min (32 k-points, 10 steps) on 16 vCPUs (Intel Xeon), summing to 6.5 min.", "r²SCAN+U single point with band energies, 3 runs (18 atoms, spin-polarised): from 13 s (12 k-points, bands at 12 k-points) to 52 s (75 k-points, bands at 28 k-points) on 16 vCPUs, summing to 90 s.", "r²SCAN+U+SOC single point with band energies (18 atoms, 12 k-points, bands at 12 k-points): 3.1 min on 16 vCPUs (Intel Xeon).", "Together these used 5.1 vCPU-hours."]}}